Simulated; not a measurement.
{"formula": "Mn3Rh2Se8", "space_group": "C2/m", "property": "relaxed structure and formation energy", "method": {"name": "r²SCAN", "program": "dft", "known_error": "On compounds other than oxides and halides in our tests, it missed measured formation enthalpies by 0.06 eV per atom and volumes by 1.6% on average. Its competing phases and elements may have used one too. Put on one zero, their energies agreed within 0.13 meV per atom in nine of ten, but about one magnetic run in fifty ended in another state."}, "notes": ["A learned potential took the relaxation's first steps, and DFT finished it. No distortion of lower symmetry was looked for, except any that an order of spins or orbitals brings, so the crystal may be unstable against one.", "The hull is built from a list of measured and predicted phases of these elements, in the same method. Most of those were relaxed by a learned potential and then loosely by DFT, which in a few left the potential's cell as it was.", "In our tests the cohesive energies of 22 transition metals missed by 0.4 eV per atom on average, and a compound carries its elements' errors in proportion.", "A label such as Mn1 counts that element's sites, in the structure's order.", "Our list of phases has no other structure of this formula, so none was compared.", "Its gap is called direct or indirect in the zone of the magnetic cell, which is twice as large as the crystal's primitive cell and folds its bands.", "r²SCAN can choose the wrong magnetic order, or give one to a crystal that really has none."], "caution": "Some of these results are doubtful; see the notes after them.", "values": {"formation_energy_eV_per_atom": -0.614, "energy_above_hull_meV_per_atom": 73, "cohesive_energy_eV_per_atom": 3.75, "band_gap_eV": 0.34, "gap_is_direct": true, "least_direct_gap_eV": 0.34, "density_g_per_cm3": 5.89, "volume_Å3_per_atom": 21.76, "magnetic_order": "antiferromagnetic", "kind_of_order_is_decided_in_this_method": true, "net_moment_μB_per_formula_unit": 0.0, "dimensions_of_bonding": 3, "is_polar": false, "nearest_neighbours_Å": {"Rh–Se": 2.48, "Mn–Se": 2.49}, "neighbours": {"Mn1": "6 Se (4 at 2.66 and 2 at 2.67 Å) [MnSe₆ octahedron, angles 82 to 98°]", "Mn2": "6 Se (4 at 2.49 and 2 at 2.51 Å) [MnSe₆ octahedron, angles 87 to 96°]", "Rh": "6 Se at 2.48 to 2.53 Å [RhSe₆ octahedron, angles 86 to 97°]", "Se1": "3 Mn (2 at 2.51 and 1 at 2.67 Å) and 1 Rh at 2.53 Å", "Se2": "2 Mn at 2.49 Å and 1 Rh at 2.51 Å", "Se3": "2 Rh at 2.48 and 2.52 Å and 2 Mn at 2.49 and 2.66 Å"}, "shortest_distances_of_other_pairs_Å": {"Mn–Mn": 3.61, "Mn–Rh": 3.64, "Rh–Rh": 3.64}, "lowest_mixture_of_other_formulas": [{"formula": "MnSe", "space_group": "F-43m", "share_of_atoms": 0.462, "formation_energy_eV_per_atom": -0.94, "structure_is_from": "the Materials Project"}, {"formula": "Rh3Se8", "space_group": "R-3", "share_of_atoms": 0.423, "formation_energy_eV_per_atom": -0.457, "structure_is_from": "the Materials Project"}, {"formula": "RhSe2", "space_group": "Pnma", "share_of_atoms": 0.115, "formation_energy_eV_per_atom": -0.517, "structure_is_from": "the Materials Project"}], "energy_above_that_mixture_meV_per_atom": 73}, "structure": {"cell": {"a": 12.614, "b": 7.272, "c": 6.535, "beta": 109.35}, "sites": [["Mn", "2a", 0, 0, 0], ["Mn", "4h", 0, 0.2515, 0.5], ["Rh", "4i", 0.2512, 0, 0.5118], ["Se", "4i", 0.118, 0, 0.728], ["Se", "4i", 0.3775, 0, 0.2857], ["Se", "8j", 0.1284, 0.2403, 0.2819]], "relaxed_in": "r²SCAN", "before_relaxation": {"source": "a calculated one from the Alexandria database", "space_group": "C2/m", "cell": {"a": 12.72, "b": 7.303, "c": 6.567, "beta": 109.62}, "sites": [["Mn", "2a", 0, 0, 0], ["Mn", "4h", 0, 0.2522, 0.5], ["Rh", "4i", 0.2505, 0, 0.5171], ["Se", "4i", 0.1158, 0, 0.7292], ["Se", "4i", 0.3761, 0, 0.2894], ["Se", "8j", 0.1273, 0.2396, 0.2824]]}}, "notes_on_the_results": {"notes": ["Through its 6 Se, Mn1 shares edges with 4 Mn and 2 Rh, and corners with 6 Rh. Through its 6 Se, Mn2 shares edges with 4 Mn and 4 Rh. Through its 6 Se, Rh shares edges with 5 Mn and 2 Rh, and corners with 3 Mn.", "The formation energy is relative to antiferromagnetic δ-Mn (lower in r²SCAN than its usual form), fcc Rh and trigonal Se.", "The MnSe in the mixture lies 40 meV per atom below its usual form, which is in space group Fm-3m (COD 1541251).", "Without a U, the gap in r²SCAN of a compound with moments on an open d shell can be several times too narrow."]}, "run_times": {"relaxation_and_ground_state": ["The learned potential PET-OMat, first guess at the structure, which DFT may not use (13 atoms): 9 s on 4 vCPUs (AMD EPYC).", "r²SCAN single point (13 atoms, 48 k-points, spin-polarised): 25 s on 4 vCPUs (AMD EPYC).", "r²SCAN single point, 19 runs (spin-polarised): from 14 s (13 atoms, 180 k-points, light settings) to 64 s (26 atoms, 108 k-points, light settings) on 16 vCPUs (AMD EPYC), summing to 11 min.", "r²SCAN relaxation, 2 runs (spin-polarised): 32 s (13 atoms, 144 k-points, 6 steps) and 1.7 min (26 atoms, 168 k-points, 4 steps) on 16 vCPUs (AMD EPYC).", "r²SCAN single point with band energies, 2 runs (26 atoms, 168 k-points, spin-polarised): 1.9 min (bands at 16 k-points) and 2.4 min (bands at 91 k-points) on 16 vCPUs (AMD EPYC).", "Together these used 4.7 vCPU-hours."]}}